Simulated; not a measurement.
{"formula": "Cs2Pb2PaS6", "space_group": "C2/m", "property": "Bader charges", "method": {"name": "r²SCAN+rVV10, with Bader's analysis of the density", "program": "our DFT code", "known_error": "In our tests on over 100 crystals, our DFT code's and VASP's mean charges of an element differed by 0.01 e in the median, and by about 0.3 e at most, in perchlorates, where our DFT code's match a calculation with all the electrons."}, "notes": ["A Bader charge is not an oxidation state: in a salt it's usually smaller, and in an alloy it also counts how the atoms share the space.", "Our own script averages the atoms' charges, and gives any maximum of the density on a bond between two like atoms of a non-metal or metalloid to those atoms.", "Electrons between the atoms, as in an electride, count as an atom's unless the density has a maximum there.", "The values leave out spin–orbit coupling.", "The remaining notes are on the crystal's structure and ground state.", "Few compounds of Pa have been made, so a missing competing phase is likelier than usual."], "structure": {"cell": {"a": 7.159, "b": 12.209, "c": 8.545, "beta": 107.08}, "sites": [["Cs", "4g", 0, 0.1757, 0], ["Pb", "4h", 0, 0.333, 0.5], ["Pa", "2c", 0, 0, 0.5], ["S", "4i", 0.2393, 0, 0.3144], ["S", "8j", 0.2201, 0.1542, 0.6861]], "relaxed_in": "r²SCAN+rVV10", "starting_structure": "a calculated one from the Alexandria database"}, "values": {"mean_charges_e": {"Cs": 0.82, "Pb": 1.11, "Pa": 2.34, "S": -1.03}, "mean_basin_volumes_Å3": {"Cs": 37.8, "Pb": 23.6, "Pa": 18.8, "S": 32.6}}, "ground_state": {"method": "r²SCAN+rVV10", "program": "our DFT code", "energy_above_hull_meV_per_atom": 78, "magnetic_order": "none"}, "notes_on_the_results": {"notes": ["The basins leave out 6% of the cell, where the density is under 0.001 electrons per bohr³.", "The remaining notes are on the crystal's structure and ground state.", "The ground state's Fermi level lies about 0.3 eV below a gap of about 1.6 eV, with 1 hole between them for every 11 atoms."]}, "run_times": {"this_property": ["Our DFT code, r²SCAN+rVV10 single point with Bader charges (11 atoms, 240 k-points): 25 s on 16 vCPUs (Intel Xeon)."]}}